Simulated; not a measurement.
{"formula": "Gd(OH)3", "space_group": "P6_3/m", "property": "magnetic ground state among collinear orders", "method": {"name": "r²SCAN", "program": "dft", "known_error": "On compounds whose moments are Gd's in our tests, it told rightly whether a magnet has a net moment or is an antiferromagnet in 74 of 88, and gave a net moment to 14 of the 68 antiferromagnets. Its competing phases and elements may have used one too. Put on one zero, their energies agreed within 0.13 meV per atom in nine of ten, but about one magnetic run in fifty ended in another state."}, "notes": ["The moments are spins alone, and a site's is that within a sphere whose radius is about 0.4 of its atom's shortest bond.", "The gap in r²SCAN is typically 20 to 30% too narrow, by our tests."], "caution": "Some of these results are doubtful; see the notes after them.", "structure": {"cell": {"a": 6.339, "c": 3.609}, "sites": [["Gd", "2c", "1/3", "2/3", 0.25], ["O", "6h", 0.3943, 0.311, 0.25], ["H", "6h", 0.276, 0.1399, 0.25]], "relaxed_in": "r²SCAN", "starting_structure": "a measured one from the Crystallography Open Database"}, "values": {"magnetic_order": "antiferromagnetic", "kind_of_order_is_decided_in_this_method": true, "net_moment_μB_per_formula_unit": 0.0, "site_moments_μB": {"Gd": [6.91, -6.91]}, "list_of_orders": [{"order": "the ground state's order (spins opposed in all of the Gd–Gd pairs at 3.61 Å, half at 4.08 Å and none at 6.34 Å)", "energy_meV_per_magnetic_atom": -0.7}, {"order": "spins opposed in all of the Gd–Gd pairs at 3.61 Å, half at 4.08 Å and 2/3 at 6.34 Å", "energy_meV_per_magnetic_atom": -0.7}, {"order": "spins opposed in half of the Gd–Gd pairs at 3.61 Å, 1/4 at 4.08 Å and none at 6.34 Å", "energy_meV_per_magnetic_atom": -0.3}, {"order": "parallel spins", "energy_meV_per_magnetic_atom": 0}]}, "measured": ["Measured: saturation moment per atom 0.9986 μB (powder, in a saturating field, 2 K, SQUID magnetisation)."], "ground_state": {"method": "r²SCAN", "program": "dft", "energy_above_hull_meV_per_atom": 0}, "notes_on_the_results": {"notes": ["By their coarse meshes of k-points, the list's energies can be several meV off.", "The lowest orders that were compared lie within 1 meV per magnetic atom of each other, so in this method the crystal would order only below about 10 K, if at all, unless other pairs of spins couple more strongly.", "Spins are opposed in all of the Gd–Gd pairs at 3.61 Å and in half at 4.08 Å. The spins form (001) layers 1.8 Å apart, two up and two down.", "This is the lowest state found from seven collinear starts. The list's distances and energies, per Gd, are from rougher runs with fewer k-points, on the structure relaxed from parallel spins. With the full k-points, and relaxed only where that promised a gain, this state lies 0.7 meV per Gd below parallel spins. Relaxing this order promised next to no gain, so its structure is the one to which the parallel start relaxed. The list leaves out further states, from +0.1 up."]}}